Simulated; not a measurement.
{"formula": "Y5Sc5Si6", "space_group": "Amm2", "property": "electric field gradients and quadrupole couplings", "method": {"name": "r²SCAN", "program": "dft", "known_error": "In our tests on 74 crystals, none a known magnet or with a U, 83 quadrupole couplings lay typically 10% from the measured ones, but small ones can be far off, and in four salts with nearly degenerate d orbitals Fe's Mössbauer splittings were mostly 1.6 to 3 times too large."}, "notes": ["The gradients are for atoms at rest. Vzz is the tensor's principal value of largest size. A coupling is the size of eQVzz/h, for the isotope's tabulated quadrupole moment Q (Stone, IAEA, INDC(NDS)-0833, 2021). A site's number counts its element's sites in the structure's order.", "The gradients are those of the magnetic state, whose order, uneven filling of the orbitals or slight distortion can give a site a gradient or an asymmetry that the structure's symmetry forbids. Where it makes a site's atoms differ, the largest is given. An NQR line leaves out the hyperfine field of that order, which would split it."], "caution": "Some of these results are doubtful; see the notes after them.", "values": {"sites": {"Y1": {"Vzz_1e21_V_per_m2": -4.13, "asymmetry": 0.61}, "Y2": {"Vzz_1e21_V_per_m2": -4.48, "asymmetry": 0.31}, "Y3": {"Vzz_1e21_V_per_m2": -4.02, "asymmetry": 0.39}, "Sc1": {"Vzz_1e21_V_per_m2": -2.19, "asymmetry": 0.94, "Vzz_axis": "along b (towards a neighbouring Si)", "isotope": "45Sc", "quadrupole_coupling_size_MHz": 11.7, "highest_NQR_line_MHz": 2.26}, "Sc2": {"Vzz_1e21_V_per_m2": -0.61, "asymmetry": 0.71, "Vzz_axis": "towards a neighbouring Sc", "isotope": "45Sc", "quadrupole_coupling_size_MHz": 3.22, "highest_NQR_line_MHz": 0.653}, "Si1": {"Vzz_1e21_V_per_m2": 3.92, "asymmetry": 0.46}, "Si2": {"Vzz_1e21_V_per_m2": 2.81, "asymmetry": 0.35}, "Si3": {"Vzz_1e21_V_per_m2": 2.92, "asymmetry": 0.63}, "Si4": {"Vzz_1e21_V_per_m2": 2.6, "asymmetry": 0.73}}}, "structure": {"cell": {"a": 6.026, "b": 14.192, "c": 8.246}, "sites": [["Y", "2a", 0, 0, 0], ["Y", "4d", 0, 0.1216, 0.3723], ["Y", "4e", 0.5, 0.1226, 0.1266], ["Sc", "2b", 0.5, 0, 0.4979], ["Sc", "8f", 0.2507, 0.1662, 0.7475], ["Si", "2a", 0, 0, 0.648], ["Si", "2b", 0.5, 0, 0.8447], ["Si", "4d", 0, 0.1996, 0.0503], ["Si", "4e", 0.5, 0.1947, 0.4506]], "relaxed_in": "r²SCAN", "starting_structure": "a calculated one from the Materials Project"}, "ground_state": {"method": "r²SCAN", "program": "dft", "energy_above_hull_meV_per_atom": 9, "magnetic_order": "ferromagnetic", "kind_of_order_is_decided_in_this_method": false}, "notes_on_the_results": {"notes": ["At Y1, Y2, Y3, Si1, Si2, Si3 and Si4, a coarser mesh of k-points may change the gradient by up to a quarter, or by 0.04 × 10²¹ V/m² where it is small.", "Where the asymmetry is near 1, Vzz's sign and axis say little.", "The remaining notes are on the crystal's structure and ground state.", "The magnetic order is undecided, since the lowest states are too close to rank with confidence. DFT often gives a metal weak moments that the real one lacks, so this one's may not be real."]}, "run_times": {"this_property": ["r²SCAN single point with electric field gradients, 2 runs (16 atoms, spin-polarised): 1.7 min (252 k-points) and 2.7 min (576 k-points) on 16 vCPUs (AMD EPYC)."]}}